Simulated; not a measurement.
{"fragment": "SiCl3F", "formula": "SiCl3F", "face": "NbSi₂(10-12)", "about": "Part of a network of reactions for the thermal atomic layer deposition of NbSi2 on itself. The slab was cut from the crystal at rev-vdW-DF2's lattice (a = 4.810, c = 6.607 Å), and is 7.6 Å thick, with its lowest 52% of atoms held and Si outermost. In rev-vdW-DF2 it had the lowest surface energy, by only 1 to 3%, of 24 endings of 6 low-index faces that aren't polar, each in its smallest cell, at chemical potentials midway between those of the film's equilibria with its two neighbouring solids. In rev-vdW-DF2's tests of this slab with Cl, CO and an adatom, a finer k-mesh than the energies' moved an energy of adsorption by up to 0.006 eV (0.5%), a wider cell (where the site was the same) by 0.01 eV (1.0%), and more held layers by 0.03 eV (2.5%), where the percentages are of those energies' mean size.", "method": "Plane-wave PAW DFT. rev-vdW-DF2 made the structures and vibrations, from starts that learned potentials proposed, and r²SCAN+rVV10, optB88-vdW and RPBE are single points on those structures. optB88-vdW is close kin to rev-vdW-DF2, so their agreement shows little, and RPBE has no dispersion, so it binds large fragments too weakly. A star marks what is adsorbed. Each fragment is alone in its cell on a clean face, where a film that grows is crowded and rough. Energies are electronic, with no zero-point energy unless they say so. The slab is Nb27Si60, with its lowest 45 atoms held, in a cell of 1.53 nm² by 25 Å, with a dipole correction. Its k-mesh is 2×2 shifted for structures and 3×3 shifted for energies, which are extrapolated from a Gaussian smearing of 0.2 eV. Each energy had a search for lower electronic states. rev-vdW-DF2's also tested for a magnet, and the other methods have spin only where it found one. Free molecules and solids were relaxed in rev-vdW-DF2 too, in cells and meshes of their own, and each method has one cutoff for them and the slab. Atoms count as bonded within 1.22 times the sum of their covalent radii plus 0.1 Å, and hollows of different stacking aren't told apart. Wavenumbers are with the slab held still, so by the reduced mass the stretch of a bond to one of its atoms is too low, by up to about half where that atom is much the lighter.", "search": "The learned potential PET-MAD relaxed 112 starts, which were made by bringing the free molecule down onto the face, so a form that lies behind a barrier isn't among them. It then tried 96 changes to the lowest. Another learned potential relaxed 144 more starts. DFT relaxed 5 of the proposed structures.", "known_errors": ["Against 9 binding energies of H, O and small molecules on Ru, Rh and Ir, derived from measurements, the mean absolute error was 0.33 eV (29% of the mean size) in rev-vdW-DF2, 0.49 (43%) in r²SCAN+rVV10, 0.33 (29%) in optB88-vdW and 0.29 (25%) in RPBE. In rev-vdW-DF2, all of them were too strong. RPBE's error is mostly that of NH₃ and two alkanes, which it binds too weakly or not at all. In rev-vdW-DF2, 7 differences between them of over 0.2 eV (0.61 on average) were 25% off, and 100% had the right sign. So rev-vdW-DF2 missed our pass mark (0.2 eV and 25%, with differences under 50% off and 85% right in sign). Trends between faces are barely tested. No measured case had a halogen, a precursor or a large ligand, or was on Mo or a compound.", "A random 75 early fragments were searched again, about three times as hard and from another seed. In rev-vdW-DF2 that found a state over 0.1 eV lower (3% of a mean formation energy) in 6 of them, by at most 0.8 eV. The larger ones among them had had about 50 to 65 starts on PET-MAD, where later ones have 112."], "adsorption_energy_eV": {"reaction": "SiCl3F(g) → SiCl3F*", "rev-vdW-DF2": -0.39, "r²SCAN+rVV10": -0.4, "optB88-vdW": -0.5, "RPBE": 0.21, "range": "0.71 eV, 189% of their mean size (0.11 eV without RPBE)", "signs": "differ, but only by RPBE's"}, "formation_energy_eV": {"reaction": "HF(g) + SiH4(g) + 3 HCl(g) → SiCl3F* + 4 H2(g)", "rev-vdW-DF2": -4.03, "r²SCAN+rVV10": -4.26, "optB88-vdW": -4.26, "RPBE": -3.0, "range": "1.26 eV, 32% of their mean size (0.23 eV without RPBE)", "signs": "agree"}, "desorption": {"about": "Whole, by detailed balance with an ideal gas, assuming that every collision sticks with no barrier, on 15 sites a nm². It may react sooner. The adsorbate's atoms vibrate harmonically on a rigid slab, with imaginary modes and those under 50 cm⁻¹ raised to that, which understates the entropy of what is loosely bound.", "°C": [200, 300, 400], "rev-vdW-DF2_zero_point_change_on_adsorbing_eV": 0.02, "free_energy_of_adsorption_at_10_Pa_eV": {"rev-vdW-DF2": [0.82, 1.06, 1.29], "r²SCAN+rVV10": [0.81, 1.05, 1.29], "optB88-vdW": [0.71, 0.95, 1.18]}, "log10_rate_constant_per_s": {"rev-vdW-DF2": [12.5, 13.1, 13.4], "r²SCAN+rVV10": [12.5, 13.0, 13.4], "optB88-vdW": [11.4, 12.1, 12.6], "range": [1.1, 1.0, 0.8]}, "unbound_at_this_structure_or_too_weakly_bound_for_a_rate_in": ["RPBE"]}, "in_rev-vdW-DF2": {"bonded": "no bond to the slab", "bonds_to_the_slab_Å": "none, and the nearest contact is 3.75 Å", "own_bonds_Å": {"F1–Si2": 1.59, "Si2–Cl3": 2.03, "Si2–Cl4": 2.03, "Si2–Cl5": 2.03}, "bader_charge_e": -0.05, "bader_charges_e": {"F1": -0.84, "Si2": 3.0, "Cl3": -0.73, "Cl4": -0.74, "Cl5": -0.73}, "work_function_eV": {"clean": 4.98, "with_it": 5.04}, "largest_move_of_a_slab_atom_Å": 0.02, "wavenumbers_cm-1": "7 11 20 33 36 37 154 154 220 261 261 435 597 600 899", "poses_and_their_eV_above_it_on_the_structures_mesh": [["no bond to the slab", 0.0], ["no bond to the slab", 0.06], ["no bond to the slab", 0.09]], "structure_Å": "F1 0.00 0.00 5.19; Si2 -0.04 0.13 3.61; Cl3 1.64 1.10 3.01; Cl4 -0.10 -1.74 2.81; Cl5 -1.69 1.18 3.09"}, "run_times": ["a search for a fragment's poses with the learned potential PET-MAD (92 atoms): 751 s on 16 vCPUs (AMD EPYC).", "relaxations with a learned potential, and not DFT (92 atoms): 6 s on one shared H100.", "rev-vdW-DF2 relaxation of a slab, 6 runs (87 to 92 atoms): 33 to 350 s each on 16 vCPUs (AMD EPYC).", "rev-vdW-DF2 single point on a slab, with a search for lower electronic states, 3 runs (87 to 92 atoms): 16 to 338 s each on 16 vCPUs (AMD EPYC).", "r²SCAN+rVV10 single point on a slab, with a search for lower electronic states, 2 runs (87 to 92 atoms): 89 to 215 s each on 16 vCPUs (AMD EPYC).", "optB88-vdW single point on a slab, with a search for lower electronic states, 2 runs (87 to 92 atoms): 48 to 82 s each on 16 vCPUs (AMD EPYC).", "RPBE single point on a slab, with a search for lower electronic states, 2 runs (87 to 92 atoms): 24 to 68 s each on 16 vCPUs (AMD EPYC).", "rev-vdW-DF2 force constants of an adsorbate by finite differences in the DFT code (92 atoms): 592 s on 16 vCPUs (AMD EPYC)."]}